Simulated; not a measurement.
{"formula": "Ba5Bi2P", "space_group": "C2/c", "property": "electric field gradients and quadrupole couplings", "method": {"name": "r²SCAN+rVV10", "program": "dft", "known_error": "In our tests on 74 crystals, none a known magnet or with a U, 83 quadrupole couplings lay typically 10% from the measured ones, but small ones can be far off, and in four salts with nearly degenerate d orbitals Fe's Mössbauer splittings were mostly 1.6 to 3 times too large."}, "notes": ["The gradients are for atoms at rest. Vzz is the tensor's principal value of largest size. A coupling is the size of eQVzz/h, for the isotope's tabulated quadrupole moment Q (Stone, IAEA, INDC(NDS)-0833, 2021, and for Bi arXiv:2503.19488). A site's number counts its element's sites in the structure's order. The gradients are calculated with harder PAW data than usual, which can change the gradients at elements other than Bi by about a tenth.", "Spin–orbit coupling is left out, which can move the gradients at and beside Bi. In our tests it moved some heavy elements' by next to nothing, and Bi's in Bi₂Se₃ by over half.", "The gradients are those of the magnetic state, whose order, uneven filling of the orbitals or slight distortion can give a site a gradient or an asymmetry that the structure's symmetry forbids. Where it makes a site's atoms differ, the largest is given. An NQR line leaves out the hyperfine field of that order, which would split it."], "caution": "Some of these results are doubtful; see the notes after them.", "structure": {"cell": {"a": 18.837, "b": 8.087, "c": 9.197, "beta": 93.84}, "sites": [["Ba", "4e", 0, 0.0796, 0.25], ["Ba", "8f", 0.0911, 0.3716, 0.9271], ["Ba", "8f", 0.2219, 0.0679, 0.307], ["Bi", "8f", 0.1026, 0.2121, 0.5676], ["P", "4c", 0.25, 0.25, 0]], "relaxed_in": "r²SCAN+rVV10", "starting_structure": "a calculated one from the Alexandria database"}, "values": {"sites": {"Ba1": {"Vzz_1e21_V_per_m2": 10.1, "asymmetry": 0.8, "isotope": "137Ba", "quadrupole_coupling_size_MHz": 57.9, "highest_NQR_line_MHz": 31.9}, "Ba2": {"Vzz_1e21_V_per_m2": 11.2, "asymmetry": 0.43, "isotope": "137Ba", "quadrupole_coupling_size_MHz": 64.2, "highest_NQR_line_MHz": 33.0}, "Ba3": {"Vzz_1e21_V_per_m2": -17.6, "asymmetry": 0.35, "isotope": "137Ba", "quadrupole_coupling_size_MHz": 100, "highest_NQR_line_MHz": 51.2}, "Bi": {"Vzz_1e21_V_per_m2": 7.8, "asymmetry": 0.98, "isotope": "209Bi", "quadrupole_coupling_size_MHz": 79.6, "highest_NQR_line_MHz": 12.2}, "P": {"Vzz_1e21_V_per_m2": 1.77, "asymmetry": 0.79}}}, "ground_state": {"method": "r²SCAN+rVV10", "program": "dft", "energy_above_hull_meV_per_atom": 58, "magnetic_order": "ferromagnetic", "kind_of_order_is_decided_in_this_method": false}, "notes_on_the_results": {"notes": ["By Löwdin's projections, Bi's p orbital along the axis of Vzz holds 1.30 electrons, and the two across it 1.32 each on average. These counts move charge from anions to cations, so they compare only between sites with like neighbours, and to about 0.03 electron. In our tests an imbalance of under 0.2 electron followed the gradient poorly.", "At Ba1, Ba2, Ba3 and P, a coarser mesh of k-points may change the gradient by up to a quarter, or by 0.04 × 10²¹ V/m² where it is small.", "Where the asymmetry is near 1, Vzz's sign and axis say little.", "The remaining notes are on the crystal's structure and ground state.", "The crystal lies 58 meV per atom above another structure of this formula, one built by analogy with a form of Ba₅Bi₂As, in space group Pnma.", "The magnetic order is undecided, since a rougher run with opposed spins, which are slight within the atomic spheres, ended near or below parallel spins and wasn't followed up. DFT often gives a metal weak moments that the real one lacks, so this one's may not be real.", "The ground state's bands, in r²SCAN+rVV10, touch or overlap only slightly, and that functional can close a real gap."]}, "run_times": {"this_property": ["r²SCAN+rVV10 single point with electric field gradients, 2 runs (16 atoms, spin-polarised, 800 eV cutoff): 3.3 min (144 k-points) and 6.7 min (288 k-points) on 16 vCPUs (AMD EPYC).", "r²SCAN+rVV10 single point (16 atoms, 144 k-points, spin-polarised): 1.9 min on 16 vCPUs (AMD EPYC).", "Together these used 3.2 vCPU-hours."]}}